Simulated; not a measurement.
{"formula": "CsK4ReO6", "space_group": "C2/m", "property": "electric field gradients and quadrupole couplings", "method": {"name": "r²SCAN", "program": "dft", "known_error": "In our tests on 74 crystals, 83 quadrupole couplings of various elements lay typically 10% from the measured ones, and within 25% four times in five, though small ones can be far off."}, "notes": ["The gradients are for atoms at rest. Vzz is the tensor's principal value of largest size. A coupling is the size of eQVzz/h, for the isotope's tabulated quadrupole moment Q (Stone, IAEA, INDC(NDS)-0833, 2021). A site's number counts its element's sites in the structure's order. The gradients are calculated with harder PAW data than usual, which can change the gradients at elements other than Re by about a tenth.", "Spin–orbit coupling is left out, which can move the gradients at and beside Re. In our tests it moved some heavy elements' by next to nothing, and Bi's in Bi₂Se₃ by over half.", "The remaining notes are on the crystal's structure and ground state.", "The gap in r²SCAN is typically 20 to 30% too narrow, by our tests."], "structure": {"cell": {"a": 6.487, "b": 10.853, "c": 6.292, "beta": 106.09}, "sites": [["Cs", "2a", 0, 0, 0], ["K", "4g", 0, 0.3413, 0], ["K", "4h", 0, 0.1662, 0.5], ["Re", "2d", 0, 0.5, 0.5], ["O", "4i", 0.3164, 0, 0.6891], ["O", "8j", 0.1708, 0.3763, 0.6779]], "relaxed_in": "r²SCAN", "starting_structure": "a calculated one from the Open Quantum Materials Database"}, "values": {"sites": {"Cs": {"Vzz_1e21_V_per_m2": -27.9, "asymmetry": 0.21, "isotope": "133Cs", "quadrupole_coupling_size_MHz": 2.32, "highest_NQR_line_MHz": 0.494}, "K1": {"Vzz_1e21_V_per_m2": -5.23, "asymmetry": 0.06, "isotope": "39K", "quadrupole_coupling_size_MHz": 7.62, "highest_NQR_line_MHz": 3.81}, "K2": {"Vzz_1e21_V_per_m2": 4.07, "asymmetry": 0.19, "isotope": "39K", "quadrupole_coupling_size_MHz": 5.93, "highest_NQR_line_MHz": 2.98}, "Re": {"Vzz_1e21_V_per_m2": 2.15, "asymmetry": 0.54, "Vzz_axis": "at 79° to its shortest bond (to O)", "isotope": "187Re", "quadrupole_coupling_size_MHz": 101, "highest_NQR_line_MHz": 28.7}, "O1": {"Vzz_1e21_V_per_m2": 2.38, "asymmetry": 0.05, "isotope": "17O", "quadrupole_coupling_size_MHz": 1.48, "highest_NQR_line_MHz": 0.442}, "O2": {"Vzz_1e21_V_per_m2": 2.78, "asymmetry": 0.16, "isotope": "17O", "quadrupole_coupling_size_MHz": 1.72, "highest_NQR_line_MHz": 0.514}}}, "ground_state": {"method": "r²SCAN", "program": "dft", "energy_above_hull_meV_per_atom": 15, "magnetic_order": "none"}, "notes_on_the_results": {"notes": ["By Löwdin's projections, Re's d orbitals hold 4.53 electrons, and dxy + dx²−y² − (dxz + dyz)/2 − dz² is +0.02, with z along the axis of Vzz. These counts move charge from anions to cations, so they compare only between sites with like neighbours, and to about 0.03 electron. A positive imbalance makes Vzz more positive, but uneven p orbitals, which aren't counted, often outweigh it."]}, "run_times": {"this_property": ["r²SCAN single point with electric field gradients (12 atoms, 192 k-points, 800 eV cutoff): 71 s on 4 vCPUs (Intel Xeon).", "r²SCAN single point (12 atoms, 192 k-points): 44 s on 4 vCPUs (Intel Xeon).", "Together these used 7.7 vCPU-minutes."]}}